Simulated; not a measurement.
{"formula": "PbCrF4", "space_group": "I4/mcm", "property": "refractive index and optical absorption", "method": {"name": "r²SCAN+U by independent particles, moved to HSE06's gap, without excitons, local fields, phonons or spin–orbit coupling", "program": "dft", "known_error": "We have no test on magnets, and in our tests on 54 other crystals with direct gaps over 1.2 eV, it missed the refractive index measured below the gap by 3% on average."}, "notes": ["In a magnet one shift for all transitions is crude, and those within an ion's own shell, which colour many such crystals, are missing. If p, d or f levels of Pb form a band edge, spin–orbit coupling mixes them, which can brighten a weak or forbidden transition, though not one that parity forbids, and can shrink the spread between polarisations.", "Spin–orbit coupling, which is left out, narrows the band gap by an estimated 0.22 eV, and may move the onsets by as much.", "The onsets share the error of HSE06's gap. In our tests on 44 magnetic insulators of 3d metals, HSE06 missed the measured gap, mostly an edge of absorption, by 0.7 eV on average, and was usually too wide.", "Coordinates of k are in the reciprocal axes of the conventional cell.", "The remaining notes are on the crystal's structure and ground state.", "In our tests on five chlorides and bromides, the gap in r²SCAN with a U was up to 1.5 eV too narrow. We have tested no fluoride, whose gap may be several eV too narrow.", "With spin–orbit coupling a gap in r²SCAN+U is usually too narrow, so it needn't be nearer the real one than the gap without.", "r²SCAN+U can choose the wrong magnetic order, or give one to a crystal that really has none."], "caution": "The crystal's structure or ground state is in some doubt; see the notes after the results.", "values": {"refractive_index_at_long_wavelengths": 1.7, "electronic_permittivity": 2.88, "refractive_index_at_589_nm": 1.72, "birefringence_at_long_wavelengths": 0.003, "birefringence_at_589_nm": 0.003, "abbe_number": 38, "onset_of_direct_absorption_at_1_per_μm_eV": 4.18, "onset_above_band_gap_eV": 0.85, "onset_of_direct_absorption_at_10_per_μm_eV": 6.81, "direct_absorption_at_589_nm_per_μm": 0, "efficiency_of_an_ideal_solar_cell_0.5_μm_thick_by_direct_absorption_percent": 0.0}, "structure": {"cell": {"a": 5.755, "c": 11.054}, "sites": [["Pb", "4a", 0, 0, 0.25], ["Cr", "4d", 0, 0.5, 0], ["F", "16l", 0.1746, 0.6746, 0.1235]], "relaxed_in": "r²SCAN+U (U = 1 eV on Cr)", "starting_structure": "a calculated one from the Alexandria database"}, "ground_state": {"method": "r²SCAN+U", "program": "dft", "energy_above_hull_meV_per_atom": 38, "magnetic_order": "ferromagnetic", "kind_of_order_is_decided_in_this_method": false}, "notes_on_the_results": {"notes": ["Every transition is moved up by 1.13 eV, which makes the least direct gap 3.69 eV, as in HSE06. The band gap in HSE06 is 3.33 eV, and without a phonon or the flip of a spin nothing is absorbed between the two.", "The transition across r²SCAN+U's least direct gap, at the zone-boundary point k = (0, 0, 1), is forbidden or nearly so: its Kane energy 2|p|²/m is under 0.01 eV. The first transition at that point whose mean Kane energy is 1 eV or more lies 1.87 eV higher.", "Direct absorption that is under 1 per μm, but can still matter in a thick piece, begins at the least direct gap of 3.69 eV.", "Some polarisation reaches 1 per μm at 4.09 eV, and at 4.38 eV all of them do, a spread of 0.29 eV. By axis, it is first reached at 4.38 eV across c and 4.09 eV along c.", "Up to 11 eV, the mean ε₂, smoothed by 0.1 eV, has peaks of 0.61 at 5.4 eV, 3.1 at 7.7 eV, 4.2 at 9.0 eV and 3.6 at 10.5 eV.", "The remaining notes are on the crystal's structure and ground state.", "The crystal's relaxation began in space group C2/c with 12 atoms in the primitive cell, and ended within 0.03 Å of the higher symmetry of space group I4/mcm.", "The magnetic order is undecided, since the lowest states are too close to rank with confidence.", "The gap depends on the order: in r²SCAN+U and on the same k-points, another state, with opposed spins and no net moment, has a gap that is 0.14 eV wider."]}, "run_times": {"this_property": ["HSE06 single point with band energies (12 atoms, 48 k-points, bands at 4 k-points, spin-polarised): 44 s on 16 vCPUs (Intel Xeon).", "r²SCAN+U single point with independent-particle optics (12 atoms, 240 k-points, 120-point k-mesh for the optics, 109 bands, k·p interpolation between the k-points, spin-polarised): 48 s on 16 vCPUs (Intel Xeon).", "r²SCAN+U single point with independent-particle optics (12 atoms, 240 k-points, 1 k-point for the optics, 30 empty bands, spin-polarised): 32 s on 16 vCPUs (Intel Xeon).", "Together these used 33 vCPU-minutes."]}}